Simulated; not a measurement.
{"formula": "Tm2ReB6", "space_group": "Pbam", "property": "Bader charges", "method": {"name": "r²SCAN, with Bader's analysis of the density", "program": "our DFT code", "known_error": "In our tests on ten compounds of lanthanides with 4f in the core, our DFT code's charge on the lanthanide was 0.03 to 0.08 e higher than VASP's, and no other element's differed by more."}, "notes": ["Sites are numbered by element in the order of the structure's list, and are given only where an element's atoms differ by 0.05 e or more.", "A Bader charge is not an oxidation state: in a salt it's usually smaller, and in an alloy it also counts how the atoms share the space.", "Our own script averages the atoms' charges, and gives any maximum of the density on a bond between two like atoms of a non-metal or metalloid to those atoms.", "Electrons between the atoms, as in an electride, count as an atom's unless the density has a maximum there.", "The values leave out spin–orbit coupling.", "The remaining notes are on the crystal's structure and ground state.", "Tm is calculated as trivalent, with its 4f electrons held in the core, so their moment and levels are left out. Its PAW file is pslibrary's, regenerated with an added f projector that was set by agreement with VASP.", "The ground state's values with spin–orbit coupling are our DFT code's without it, plus the changes that VASP finds in r²SCAN, since our DFT code can't add it with our PAW files that hold 4f electrons in the core."], "structure": {"cell": {"a": 9.081, "b": 11.433, "c": 3.63}, "sites": [["Tm", "4g", 0.0572, 0.1301, 0], ["Tm", "4g", 0.1767, 0.414, 0], ["Re", "4g", 0.1385, 0.6794, 0], ["B", "4h", 0.0186, 0.2881, 0.5], ["B", "4h", 0.053, 0.5668, 0.5], ["B", "4h", 0.0996, 0.9722, 0.5], ["B", "4h", 0.1305, 0.8151, 0.5], ["B", "4h", 0.2076, 0.2352, 0.5], ["B", "4h", 0.2502, 0.0809, 0.5]], "relaxed_in": "r²SCAN", "starting_structure": "a calculated one from the Materials Project"}, "values": {"mean_charges_e": {"Tm": 1.66, "Re": 0.23, "B": -0.59}, "charges_of_unlike_sites_e": {"Tm1": 1.58, "Tm2": 1.75, "B1": -0.58, "B2": -0.53, "B3": -0.73, "B4": -0.55, "B5": -0.58, "B6": -0.58}, "mean_basin_volumes_Å3": {"Tm": 12.5, "Re": 15.2, "B": 9.0}}, "ground_state": {"method": "r²SCAN", "program": "our DFT code", "energy_above_hull_meV_per_atom": 0, "magnetic_order_without_4f_moments": "none"}, "run_times": {"this_property": ["Our DFT code, r²SCAN single point with Bader charges (36 atoms, 240 k-points): 46 s on 16 vCPUs (AMD EPYC)."]}}